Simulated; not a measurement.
{"formula": "Y3Au7Si4", "space_group": "C2/m", "property": "optical response and colour of a metal", "method": {"name": "r²SCAN", "program": "dft", "known_error": "In our tests on 21 metals, its reflectance near 633 nm missed the measured one by 4 percentage points in the median, but by 19 to 28 in copper, TiN and AuAl₂, and in an earlier test by 38 in VN."}, "notes": ["The spectrum is that of independent particles, without local fields or spin–orbit coupling. The free electrons' damping isn't calculated, but taken as 0.1 eV. The transitions between bands are smeared by 0.1 eV, and their lifetimes, which would smooth peaks and dips, are left out.", "A reflectance is a flat surface's at normal incidence, and the colour is that of its mirror reflection in daylight. They and ε are means over polarisations. The film is free-standing and has that mean ε, and the sunlight is AM1.5G. The sphere is far smaller than the wavelength, and a value for a range is a mean over photon energy.", "r²SCAN puts the filled d bands of Au too high, so any transitions from them begin too low, in a true metal by some tenths of an eV.", "The lowest plasmon is taken as the first energy at which ε₁ rises through zero with an ε₂ under 2, or under 5 if that zero is sharp. The strongest peak of energy loss can lie far higher. Over 8 eV ε₁ often grazes zero, so the plasmon can be many eV wide, and another zero could have counted. Its energy hasn't been tested against measurement."], "structure": {"cell": {"a": 15.896, "b": 4.266, "c": 9.507, "beta": 125.88}, "sites": [["Y", "2a", 0, 0, 0], ["Y", "4i", 0.3146, 0, 0.3163], ["Au", "2c", 0, 0, 0.5], ["Au", "4i", 0.1559, 0, 0.4111], ["Au", "4i", 0.3184, 0, 0.962], ["Au", "4i", 0.4942, 0, 0.7129], ["Si", "4i", 0.1207, 0, 0.8373], ["Si", "4i", 0.3347, 0, 0.7195]], "relaxed_in": "r²SCAN", "starting_structure": "a calculated one from the Alexandria database"}, "values": {"unscreened_plasma_energy_of_free_electrons_eV": 3.56, "least_unscreened_plasma_energy_over_polarisations_eV": 2.98, "polarisation_of_plasmon_and_onset": "in the direction in which the crystal conducts best", "lowest_plasmon_eV": 14.0, "interband_onset_eV": null, "reflectance_percent": {"450 nm": 52, "550 nm": 54, "633 nm": 54, "650 nm": 54}, "permittivity_at_633_nm": {"ε1": 3.0, "ε2": 23}, "interband_ε2": {"0.5 eV": 41, "0.75 eV": 34, "1 eV": 24, "1.25 eV": 26, "1.5 eV": 26, "2 eV": 23, "3 eV": 14, "5 eV": 7.5}, "colour_CIELAB": {"L*": 79, "a*": -1, "b*": 2, "C*": 2}, "sunlight_absorbed_by_an_opaque_piece_percent": 44, "daylight_through_a_10_nm_film_percent": 21, "width_of_hyperbolic_range_eV": 0.0, "absorption_of_a_small_sphere_in_water_um2_per_um3": {"400 to 700 nm": 14, "700 to 1350 nm": 5.0}, "mean_interband_ε2_from_800_to_2500_nm": 29}, "ground_state": {"method": "r²SCAN", "program": "dft", "energy_above_hull_meV_per_atom": 27, "magnetic_order": "none"}, "notes_on_the_results": {"notes": ["The free electrons' plasma energy is 3.56 eV (4.2 along b, 3.4 at 26° from a and 3.0 at 62° from c). The plasmon is given for light polarised in the direction in which the crystal conducts best. That polarisation's ε₁ first rises through zero at 1.04 eV, but with an ε₂ of 20 that is too damped to count as a plasmon. The lowest zero that is sharp, or has little loss, is the plasmon at 14.00 eV.", "For light polarised in the direction in which the crystal conducts best, the ε₂ of the transitions between bands is already over 1 at 0.3 eV, the lowest energy that is looked at, so no onset is given. A clear window, in which it stays under 1 just above the plasmon, is looked for only where the plasmon lies under 5 eV.", "At 633 nm, depending on the polarisation, the reflectance runs from 53 to 56%, a contrast of 3 points.", "The absorption of a small sphere of it in water has no strong, clear peak between 0.5 and 5 eV, but rises to 64 μm² per μm³ by 5 eV. The sphere's plasmon needs ε₁ near −3.5 and a small ε₂.", "From 2.62 eV to 3.11 eV, ε₁ is negative for one polarisation and positive for another, and that is the widest of several such stretches. But to count as hyperbolic it has to be larger in size than ε₂ in both, and no such range is 0.05 eV wide. Within that stretch it comes nearest at 3.00 eV, where ε is −3.4 + 14i along b and 0.43 + 13i at 3° from c."]}, "run_times": {"this_property": ["r²SCAN single point with independent-particle optics (14 atoms, 240 k-points, 120-point k-mesh for the optics, 184 bands, k·p interpolation between the k-points): 61 s on 16 vCPUs (AMD EPYC)."]}}